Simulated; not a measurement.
{"material": "amorphous Y₀.₇Si₀.₃O₁.₆₅ on Ga₂AsSb", "family": "amorphous insulators on silicon, germanium and other cubic channels", "design": {"channel": "Ga2AsSb", "host": "Y", "guest": "Si", "share": 0.3, "nitrogen": 0}, "what": "one cell of amorphous Y₀.₇Si₀.₃O₁.₆₅", "formula": "Y28O66Si12", "method": "Quenched from the melt with the learned potential PET-MAD, which also gave the vibrations, and relaxed with its cell in r²SCAN (our DFT code). The gap with vibrations is from one snapshot, so its difference from the gap at rest is noisy. A gap is at Γ. It passes over one filled level for every 20 anions, and up to as many empty ones that are spread over fewer than ten atoms. The optical permittivity is from r²SCAN in VASP.", "check_against_measurements": {"summary": "This method failed its check, against internal photoemission from one group on 12 channels and photoemission from seven groups on silicon. Between channels, a change in the insulator's conduction edge over the channel's valence edge was 0.68 eV off (root mean square), where 0.5 was allowed and predicting no change gives 0.70. A change of insulator was 0.69 eV off for electrons, against 0.64, and 0.87 for holes, against 0.92. Without silica, both were about twice as far off as predicting no change. Against internal photoemission, the conduction edges of insulators other than silica lay 0.5 eV too low on silicon, on average, and 0.5 eV too high on germanium. Barriers for holes were 0.7 eV too high on average, and Al₂O₃'s and HfO₂'s on silicon 0.9 to 2.3 eV too high. Nine of the alloy channels weren't compared, SiGe among them. The channel's gap, which the barrier for electrons subtracts, is unchecked, as are the density, the permittivity and the bonds.", "properties": {}}, "caveats": ["By our own rule, a cell is partly crystallised if its cations' strongest Bragg peak is over half a perfect crystal's. Glassy ones have 0.15 to 0.4 of it, and some lie between.", "The hybrid's gaps of these glasses can miss those of real films by about 2 eV either way. Silica's is 9.9 eV against a measured 8.9 (Afanas'ev and Stesmans, 2000)."], "quench_ps": 13.8, "partly_crystallised": false, "density_g_cm3": 4.316, "optical_permittivity_zz": 3.274, "gap_ev": {"r2scan": 4.381, "hse06": 5.395, "dielectric_dependent_pbe0": 6.635, "dielectric_dependent_pbe0_with_vibrations": 6.542}, "cations": {"Si": {"anions_around": 4.0, "median_bond_angstrom": 1.632}, "Y": {"anions_around": 6.571, "median_bond_angstrom": 2.309}}, "largest_force_left_ev_angstrom": 0.045, "structure_from_learned_potential": {"lattice_angstrom": [[11.455, 0.0, 0.0], [0.0, 11.455, 0.0], [0.0, 0.0, 11.455]], "sites_fractional": [["O", 0.537, 0.6984, 0.2153], ["Si", 0.9673, 0.417, 0.4988], ["Y", 0.1088, 0.0805, 0.4386], ["Y", 0.191, 0.346, 0.3696], ["Si", 0.8492, 0.5462, 0.8882], ["Si", 0.3595, 0.3899, 0.1178], ["O", 0.6908, 0.0945, 0.6485], ["O", 0.8736, 0.7509, 0.222], ["O", 0.0261, 0.7862, 0.8576], ["O", 0.9403, 0.1599, 0.7813], ["O", 0.0494, 0.2177, 0.3179], ["O", 0.3297, 0.4262, 0.984], ["Y", 0.4462, 0.0106, 0.0314], ["Y", 0.9357, 0.3123, 0.0013], ["O", 0.6067, 0.0924, 0.9719], ["Y", 0.5282, 0.1373, 0.7381], ["Si", 0.4992, 0.7268, 0.0829], ["Y", 0.6867, 0.48, 0.1103], ["Si", 0.0791, 0.169, 0.7564], ["Y", 0.3872, 0.5784, 0.8671], ["O", 0.3099, 0.4761, 0.7227], ["O", 0.7853, 0.7889, 0.4653], ["O", 0.791, 0.8846, 0.9248], ["O", 0.8672, 0.9039, 0.6681], ["O", 0.7552, 0.4414, 0.9144], ["Si", 0.6532, 0.4958, 0.4046], ["Y", 0.9348, 0.6091, 0.3388], ["O", 0.1139, 0.2389, 0.0337], ["O", 0.4845, 0.1659, 0.424], ["Y", 0.9463, 0.9576, 0.8318], ["O", 0.1361, 0.2915, 0.7937], ["O", 0.3548, 0.7224, 0.0915], ["Y", 0.2667, 0.2435, 0.93], ["O", 0.1333, 0.7578, 0.1364], ["O", 0.5522, 0.8485, 0.0361], ["Y", 0.5345, 0.2572, 0.2536], ["O", 0.4703, 0.9417, 0.6738], ["Y", 0.7898, 0.0297, 0.0572], ["Y", 0.3699, 0.0083, 0.3567], ["O", 0.3785, 0.0932, 0.8701], ["O", 0.5314, 0.3056, 0.617], ["O", 0.4052, 0.7245, 0.6018], ["O", 0.0765, 0.6598, 0.6694], ["Y", 0.2147, 0.7544, 0.5067], ["Y", 0.6668, 0.7457, 0.877], ["O", 0.5945, 0.9379, 0.3976], ["O", 0.8233, 0.6395, 0.9939], ["O", 0.7406, 0.5814, 0.3253], ["O", 0.8031, 0.6128, 0.7695], ["Y", 0.8648, 0.1449, 0.6019], ["O", 0.3593, 0.3533, 0.4729], ["O", 0.09, 0.3918, 0.5616], ["O", 0.976, 0.4836, 0.8805], ["O", 0.3756, 0.2468, 0.1112], ["O", 0.5944, 0.2824, 0.8457], ["O", 0.9058, 0.0469, 0.4532], ["O", 0.2763, 0.582, 0.4484], ["Y", 0.3759, 0.5941, 0.2894], ["O", 0.9027, 0.1619, 0.144], ["Y", 0.1282, 0.4772, 0.7353], ["Y", 0.6886, 0.9207, 0.5768], ["O", 0.625, 0.7819, 0.6876], ["O", 0.0018, 0.4327, 0.3585], ["O", 0.91, 0.5429, 0.5253], ["Y", 0.0815, 0.0941, 0.155], ["O", 0.2606, 0.1547, 0.3432], ["O", 0.6985, 0.1514, 0.3074], ["O", 0.5545, 0.6232, 0.0014], ["O", 0.2039, 0.8329, 0.7103], ["O", 0.3666, 0.1611, 0.6218], ["O", 0.1397, 0.0634, 0.8294], ["Si", 0.4335, 0.2471, 0.5294], ["Y", 0.9661, 0.7727, 0.0495], ["Y", 0.6867, 0.7662, 0.305], ["Y", 0.2772, 0.0062, 0.6922], ["O", 0.5324, 0.5462, 0.7477], ["O", 0.2031, 0.6386, 0.8546], ["O", 0.0844, 0.9631, 0.2939], ["O", 0.4787, 0.4462, 0.1735], ["O", 0.5224, 0.5532, 0.4009], ["O", 0.8596, 0.409, 0.1476], ["O", 0.9746, 0.9645, 0.0383], ["O", 0.633, 0.2962, 0.0815], ["O", 0.6661, 0.3804, 0.3211], ["Y", 0.8945, 0.7135, 0.6148], ["Si", 0.6557, 0.2274, 0.96], ["Si", 0.6398, 0.0256, 0.2939], ["Y", 0.4232, 0.5204, 0.5763], ["O", 0.2922, 0.9464, 0.1406], ["O", 0.7926, 0.1969, 0.946], ["O", 0.737, 0.943, 0.2275], ["O", 0.2998, 0.7859, 0.306], ["O", 0.0238, 0.7482, 0.4439], ["O", 0.2536, 0.9513, 0.5006], ["Si", 0.1331, 0.7337, 0.7806], ["Si", 0.2581, 0.8098, 0.17], ["O", 0.5207, 0.0509, 0.2149], ["O", 0.456, 0.766, 0.8316], ["Si", 0.4802, 0.799, 0.6964], ["Y", 0.9271, 0.8909, 0.351], ["Y", 0.6616, 0.4285, 0.7216], ["Y", 0.8628, 0.2731, 0.2935], ["O", 0.8747, 0.3101, 0.5069], ["O", 0.0935, 0.1309, 0.6212], ["O", 0.6771, 0.4849, 0.5409], ["O", 0.2646, 0.4369, 0.2152]]}, "structure_after_r2scan": {"lattice_angstrom": [[11.299, -0.205, -0.001], [-0.205, 11.674, -0.187], [-0.001, -0.187, 11.33]], "sites_fractional": [["O", 0.5283, 0.696, 0.2212], ["Si", 0.9721, 0.4361, 0.4855], ["Y", 0.1091, 0.0725, 0.4448], ["Y", 0.1898, 0.3369, 0.3829], ["Si", 0.8407, 0.5498, 0.9027], ["Si", 0.3667, 0.3703, 0.1173], ["O", 0.6943, 0.0876, 0.6483], ["O", 0.87, 0.7559, 0.2174], ["O", 0.0372, 0.8037, 0.8679], ["O", 0.9289, 0.1324, 0.748], ["O", 0.0374, 0.21, 0.338], ["O", 0.3331, 0.415, 0.988], ["Y", 0.4535, 0.02, 0.0379], ["Y", 0.9583, 0.323, 0.0029], ["O", 0.6183, 0.0997, 0.9635], ["Y", 0.5415, 0.1312, 0.7499], ["Si", 0.4983, 0.727, 0.0863], ["Y", 0.6831, 0.4849, 0.1205], ["Si", 0.0638, 0.181, 0.731], ["Y", 0.3762, 0.5775, 0.8769], ["O", 0.2949, 0.4562, 0.7411], ["O", 0.7745, 0.7849, 0.4582], ["O", 0.7923, 0.8932, 0.9322], ["O", 0.847, 0.8554, 0.6841], ["O", 0.7423, 0.4497, 0.9339], ["Si", 0.6566, 0.505, 0.4116], ["Y", 0.9366, 0.5957, 0.2947], ["O", 0.1325, 0.2408, 0.0346], ["O", 0.479, 0.168, 0.4263], ["Y", 0.9397, 0.9532, 0.8146], ["O", 0.0907, 0.2985, 0.8097], ["O", 0.352, 0.7124, 0.083], ["Y", 0.2639, 0.2413, 0.9035], ["O", 0.132, 0.7596, 0.1302], ["O", 0.5533, 0.8502, 0.0497], ["Y", 0.545, 0.2589, 0.2641], ["O", 0.4837, 0.9271, 0.677], ["Y", 0.8005, 0.0476, 0.0544], ["Y", 0.3729, 0.0104, 0.3496], ["O", 0.3792, 0.0813, 0.8728], ["O", 0.5443, 0.3017, 0.6201], ["O", 0.3972, 0.7157, 0.6046], ["O", 0.0279, 0.6503, 0.6851], ["Y", 0.2162, 0.7465, 0.4895], ["Y", 0.6707, 0.7502, 0.8815], ["O", 0.5998, 0.9423, 0.395], ["O", 0.8242, 0.6569, 0.9952], ["O", 0.7266, 0.5883, 0.3134], ["O", 0.7845, 0.595, 0.7792], ["Y", 0.8518, 0.1631, 0.5707], ["O", 0.3496, 0.3383, 0.4984], ["O", 0.0879, 0.424, 0.5631], ["O", 0.968, 0.4917, 0.8949], ["O", 0.3923, 0.2329, 0.1058], ["O", 0.5941, 0.2872, 0.8561], ["O", 0.9137, 0.0142, 0.4887], ["O", 0.2729, 0.5675, 0.4464], ["Y", 0.3779, 0.578, 0.2901], ["O", 0.9118, 0.1883, 0.1387], ["Y", 0.1103, 0.4826, 0.7461], ["Y", 0.6938, 0.9128, 0.581], ["O", 0.6268, 0.7624, 0.6823], ["O", 0.0187, 0.4301, 0.3466], ["O", 0.9099, 0.5565, 0.4824], ["Y", 0.0863, 0.11, 0.1666], ["O", 0.2535, 0.1462, 0.3297], ["O", 0.717, 0.1557, 0.3411], ["O", 0.5566, 0.6268, 0.0037], ["O", 0.1794, 0.8264, 0.6853], ["O", 0.3769, 0.1512, 0.6362], ["O", 0.1495, 0.0859, 0.7842], ["Si", 0.4361, 0.2408, 0.5425], ["Y", 0.9657, 0.8018, 0.0506], ["Y", 0.6883, 0.7777, 0.2908], ["Y", 0.2924, 0.9858, 0.6951], ["O", 0.5159, 0.541, 0.7503], ["O", 0.2003, 0.6472, 0.8329], ["O", 0.0726, 0.9681, 0.2849], ["O", 0.4882, 0.4353, 0.1728], ["O", 0.5153, 0.5306, 0.4117], ["O", 0.8733, 0.4392, 0.1562], ["O", 0.9822, 0.9894, 0.0296], ["O", 0.6568, 0.2897, 0.0975], ["O", 0.6773, 0.3839, 0.3369], ["Y", 0.837, 0.6767, 0.6104], ["Si", 0.6691, 0.2364, 0.9633], ["Si", 0.656, 0.0334, 0.3019], ["Y", 0.4016, 0.5134, 0.5849], ["O", 0.3135, 0.9319, 0.1539], ["O", 0.8075, 0.2156, 0.9359], ["O", 0.7514, 0.959, 0.2256], ["O", 0.2994, 0.766, 0.3039], ["O", 0.0446, 0.7313, 0.407], ["O", 0.2589, 0.953, 0.4967], ["Si", 0.1129, 0.734, 0.7702], ["Si", 0.263, 0.7985, 0.169], ["O", 0.5412, 0.065, 0.2177], ["O", 0.4587, 0.762, 0.8352], ["Si", 0.4839, 0.7856, 0.6974], ["Y", 0.9382, 0.8698, 0.3648], ["Y", 0.652, 0.4345, 0.7318], ["Y", 0.8651, 0.2923, 0.2904], ["O", 0.8729, 0.3336, 0.4998], ["O", 0.0766, 0.1934, 0.5912], ["O", 0.6924, 0.519, 0.5501], ["O", 0.275, 0.4108, 0.2227]]}, "run_times": ["r²SCAN and HSE06 on the channel's crystal in our DFT code (8 atoms): 91 s on 16 vCPUs (AMD EPYC).", "melt, quench and vibrations of the glass with PET-MAD, 6 runs (106 atoms): 1,943 to 2,225 s each on 4 vCPUs (AMD EPYC).", "r²SCAN relaxation of the glass in our DFT code, 6 runs (106 atoms): 108 to 1,017 s each on 16 vCPUs (AMD EPYC, Intel Xeon).", "levels of the glass in our DFT code, once with HSE06 and twice with dielectric-dependent PBE0, 6 runs (106 atoms): 289 to 596 s each on 16 vCPUs (AMD EPYC, Intel Xeon).", "melt and quench of the insulator on the channel with PET-MAD, 10 runs (243 atoms): 502 to 1,318 s each on 16 vCPUs (AMD EPYC, Intel Xeon).", "r²SCAN relaxation of the stack in our DFT code, 10 runs (243 atoms): 240 to 669 s each on 16 vCPUs (AMD EPYC, Intel Xeon)."]}